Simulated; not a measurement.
{"material": "amorphous Al₆₉Y₃₁ oxide", "nominal_atomic_percent": {"Al": 27.6, "O": 60.0, "Y": 12.4}, "how_its_cells_were_made": "The learned potential PET-MAD-S 1.6 cooled 6 melts of about 100 atoms (starting temperature 3200 to 4100 K) at 70 to 89 K/ps, with its pressure corrected to DFT's, to 45% of their starting temperature, and then to 300 K in a few ps. VASP, in r²SCAN+rVV10 without spin, then relaxed each glass's atoms and volume at 0 K. Springs kept the hot anions from pairing. So fast a quench leaves more disorder than a real glass has, and the composition may really crystallise or unmix.", "cell": "Number 6 of 6. One cell's values scatter about the glass's.", "atoms_in_the_cell": {"Al": 28, "O": 60, "Y": 12}, "structure": {"method": "A learned potential's quench, last relaxed in r²SCAN+rVV10 by our DFT code.", "cubic_cell_side_angstrom": 10.679, "positions_angstrom": {"Al": [[3.39, 0.71, 1.55], [2.32, 9.12, 2.94], [10.59, 2.55, 5.71], [5.16, 0.84, 9.59], [5.88, 5.26, 5.19], [3.83, 7.74, 5.46], [3.41, 9.32, 8.19], [7.47, 0.47, 0.8], [0.73, 0.47, 8.31], [9.77, 10.19, 6.37], [5.76, 6.51, 2.96], [6.92, 6.89, 9.3], [8.31, 7.98, 3.79], [9.9, 5.3, 3.5], [1.78, 3.03, 2.7], [3.02, 1.88, 7.74], [4.74, 5.63, 0.25], [10.53, 4.93, 7.69], [0.77, 8.69, 9.25], [10.09, 10.31, 3.59], [10.1, 4.27, 1.29], [7.53, 1.38, 5.35], [8.4, 6.73, 6.32], [7.79, 3.72, 6.88], [5.17, 3.25, 7.38], [8.43, 2.25, 2.7], [8.5, 0.09, 9.08], [5.86, 0.35, 3.46]], "O": [[9.95, 3.18, 0.03], [6.5, 3.97, 8.29], [3.13, 9.06, 4.55], [0.69, 3.86, 6.56], [8.85, 10.22, 0.14], [1.2, 10.26, 9.93], [2.65, 6.53, 6.01], [6.04, 4.85, 3.48], [7.05, 8.4, 10.23], [1.2, 10.46, 3.12], [8.94, 0.28, 4.9], [3.09, 2.17, 6.02], [0.28, 0.98, 6.52], [0.11, 7.73, 10.53], [7.52, 2.21, 1.18], [4.53, 1.42, 0.42], [9.03, 4.12, 8.09], [1.68, 1.9, 8.85], [1.09, 5.25, 8.9], [6.52, 2.51, 6.31], [4.75, 1.59, 8.11], [10.08, 6.45, 6.86], [7.36, 7.29, 7.68], [8.85, 2.76, 5.64], [3.31, 3.7, 3.2], [0.1, 9.34, 5.14], [2.53, 10.66, 7.45], [1.01, 2.41, 4.23], [7.89, 8.26, 5.45], [4.7, 6.8, 1.61], [6.96, 1.85, 3.63], [0.81, 5.2, 4.16], [10.6, 9.46, 7.88], [4.39, 8.44, 6.98], [8.2, 10.43, 7.39], [5.69, 4.25, 0.57], [5.2, 6.92, 4.66], [4.28, 1.02, 3.09], [6.92, 0.73, 9.75], [3.05, 5.46, 10.59], [6.39, 10.28, 1.9], [7.45, 5.24, 5.94], [4.67, 4.58, 6.19], [9.24, 3.8, 2.81], [1.99, 1.82, 1.39], [1.16, 4.25, 1.53], [6.24, 10.61, 5.1], [7.97, 5.92, 10.33], [5.16, 6.61, 9.52], [9.57, 0.97, 2.42], [9.21, 6.57, 4.4], [7.15, 7.46, 2.58], [2.35, 8.03, 8.77], [4.6, 9.84, 9.38], [9.34, 8.92, 2.78], [3.48, 3.72, 8.27], [9.95, 5.97, 1.78], [1.61, 7.56, 2.91], [3.34, 9.61, 1.58], [9.87, 1.12, 9.05]], "Y": [[3.21, 5.99, 8.27], [0.72, 7.22, 5.13], [7.73, 3.78, 10.01], [1.43, 6.51, 1.1], [2.55, 4.19, 5.29], [6.51, 9.19, 6.78], [2.13, 0.42, 5.17], [5.28, 3.1, 2.33], [8.81, 7.83, 0.8], [0.01, 0.94, 0.45], [5.2, 8.74, 0.58], [1.91, 3.61, 10.06]]}}, "density": {"method": "The volume that VASP's r²SCAN+rVV10 gave after the learned potential's quench.", "known_error": "It was 4% from the measured density (root mean square) in 45 oxide glasses and dense films.", "g_per_cm3": 3.79}, "thermal_conductivity": {"method": "Calculated by the harmonic theory of Allen and Feldman, in r²SCAN+rVV10 without spin, by our plane-wave PAW DFT code. That relaxed the cell's atoms again at its volume, to 0.003 eV/Å, and found its force constants by perturbation theory, at 500 eV and Γ. They were interpolated to 4×4×4 wavevectors, with the long-ranged forces of the Born charges. A mode's diffusivity sums its couplings to the others by the heat flux, and we gave that sum's delta function a Gaussian's standard deviation of 1.3 meV, which is four spacings of the lower half of the modes. The modes have Bose–Einstein statistics, and the structure is frozen at every temperature. Anharmonicity, the long free paths of sound waves, any electrons' heat and a film's interfaces are left out.", "known_error": "It usually reads low, and it failed its check on films. For about 55 bulk oxide glasses at room temperature, it gave a median 0.8 of the measured value, and 0.65 to 1.1 for eight in ten. About a quarter of those were measured as diffusivities, which we multiplied by our own heat capacities. For 19 oxide and nitride films the median was 0.8 too, but that range was 0.5 to 1.6, and it predicted the changes between one laboratory's films no better than assuming none. In–Zn and In–Ga–Zn oxides read 0.45 to 0.75, and no oxide of Hf or Zr could be checked. Other temperatures are nearly unchecked, and the cold values can be much lower still, as Si₃N₄'s was at 100 K.", "at_300_k_w_per_m_k": 1.04, "along_x_y_and_z_at_300_k_w_per_m_k": [1.08, 0.96, 1.08], "by_temperature_w_per_m_k": {"100 K": 0.472, "150 K": 0.686, "200 K": 0.843, "250 K": 0.957, "300 K": 1.04, "400 K": 1.15, "500 K": 1.21, "600 K": 1.25}}, "dielectric_response": {"method": "Perturbation theory in r²SCAN+rVV10 by our DFT code, on a shifted 2×2×2 mesh, with the ions' part from the harmonic modes at Γ. One soft mode can dominate that part in a cell.", "known_error": "These weren't themselves checked against measurements. In 356 oxide cells both constants were a median 2% above those of a method in VASP, whose static constant erred by about 25% against measured oxides. That one was 1.6 to 1.8 times too high for five of nine films with much La or Zr, and only 0.4 to 0.6 of the four highest measured constants, those of Nb₂O₅, SrTa₂O₆, LaLuO₃ and a bismuth borate.", "electronic_dielectric_constant": 3.12, "static_dielectric_constant": 10.6, "mean_born_charges_e": {"Al": 2.7, "O": -1.98, "Y": 3.62}}, "run_times": ["r²SCAN+rVV10 relaxation, perturbation theory with a field and Allen–Feldman sums in our DFT code (100 atoms): 403 s on 16 vCPUs (AMD EPYC)."]}